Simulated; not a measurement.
{"formula": "Ca2RhCu3Ge4", "space_group": "P-4m2", "property": "relaxed structure and formation energy", "method": {"name": "r²SCAN", "program": "dft", "known_error": "On alloys and other crystals with few anions or none in our tests, it missed measured formation enthalpies by 0.05 eV per atom and volumes by 1.5% on average. Its competing phases and elements may have used any of our builds. Put on one zero, their energies agreed within 0.13 meV per atom in nine of ten, but about one magnetic run in fifty ended in another state."}, "notes": ["A learned potential took the relaxation's first steps, and DFT finished it. No distortion of lower symmetry was looked for, except any that an order of spins or orbitals brings, so the crystal may be unstable against one.", "The hull is built from a list of measured and predicted phases of these elements, in the same method. Most of those were relaxed by a learned potential and then loosely by DFT, which in a few left the potential's cell as it was.", "In our tests the cohesive energies of 22 transition metals missed by 0.4 eV per atom on average, and a compound carries its elements' errors in proportion.", "The states at the Fermi level are averaged over about 0.1 eV.", "A label such as Cu1 counts that element's sites, in the structure's order.", "The formation energy is relative to fcc Ca, fcc Rh, fcc Cu and diamond Ge.", "Our list of phases has no other structure of this formula, so none was compared."], "values": {"formation_energy_eV_per_atom": -0.455, "energy_above_hull_meV_per_atom": 72, "cohesive_energy_eV_per_atom": 4.14, "band_gap_eV": 0.0, "states_at_fermi_level_per_eV_per_atom": 0.43, "unenhanced_sommerfeld_coefficient_mJ_per_K2_per_mol_of_atoms": 1.02, "density_g_per_cm3": 6.34, "volume_Å3_per_atom": 17.41, "magnetic_order": "none", "dimensions_of_bonding": 3, "is_polar": false, "nearest_neighbours_Å": {"Cu–Ge": 2.41, "Rh–Ge": 2.45, "Ca–Cu": 3.15}, "neighbours": {"Ca": "6 Cu (4 at 3.15 and 2 at 3.28 Å), 8 Ge (4 at 3.18 and 4 at 3.27 Å) and 2 Rh at 3.28 Å [1 more Ge at 3.86 Å]", "Rh": "4 Ge at 2.45 Å, 4 Cu at 2.93 Å and 4 Ca at 3.28 Å", "Cu1": "4 Ge at 2.45 Å, 4 Rh at 2.93 Å and 4 Ca at 3.28 Å", "Cu2": "5 Ge (1 at 2.41 and 4 at 2.48 Å) and 4 Ca at 3.15 Å", "Ge1 and Ge2": "4 Cu at 2.48 Å, 4 Ge at 2.93 Å and 4 Ca at 3.27 Å [distorted cuboctahedron]", "Ge3": "3 Cu (1 at 2.41 and 2 at 2.45 Å), 2 Rh at 2.45 Å and 4 Ca at 3.18 Å"}, "shortest_distances_of_other_pairs_Å": {"Cu–Cu": 3.99}, "lowest_mixture_of_other_formulas": [{"formula": "CaCu2Ge2", "space_group": "I4/mmm", "share_of_atoms": 0.75, "formation_energy_eV_per_atom": -0.414, "structure_is_from": "the Materials Project"}, {"formula": "CaRh2Ge2", "space_group": "I4/mmm", "share_of_atoms": 0.25, "formation_energy_eV_per_atom": -0.867, "structure_is_from": "the Materials Project"}], "energy_above_that_mixture_meV_per_atom": 72}, "structure": {"cell": {"a": 4.14, "c": 10.157}, "sites": [["Ca", "2g", 0, 0.5, 0.2511], ["Rh", "1a", 0, 0, 0], ["Cu", "1b", 0.5, 0.5, 0], ["Cu", "2g", 0, 0.5, 0.6338], ["Ge", "1c", 0.5, 0.5, 0.5], ["Ge", "1d", 0, 0, 0.5], ["Ge", "2g", 0, 0.5, 0.8709]], "relaxed_in": "r²SCAN", "before_relaxation": {"source": "a calculated one from the Alexandria database", "space_group": "P-4m2", "cell": {"a": 4.212, "c": 10.149}, "sites": [["Ca", "2g", 0, 0.5, 0.2499], ["Rh", "1a", 0, 0, 0], ["Cu", "1b", 0.5, 0.5, 0], ["Cu", "2g", 0, 0.5, 0.634], ["Ge", "1c", 0.5, 0.5, 0.5], ["Ge", "1d", 0, 0, 0.5], ["Ge", "2g", 0, 0.5, 0.8722]]}}, "notes_on_the_results": {"notes": ["No lower state came from starting with parallel or opposed spins."]}, "run_times": {"relaxation_and_ground_state": ["The learned potential PET-MAD, first guess at the structure, which DFT may not use (10 atoms): 15 s on 4 vCPUs (Intel Xeon).", "r²SCAN single point, 9 runs: from 13 s (10 atoms, 64 k-points, spin-polarised) to 63 s (20 atoms, 98 k-points, spin-polarised, light settings) on 4 vCPUs (Intel Xeon), summing to 3.6 min.", "r²SCAN single point, 2 runs (20 atoms, spin-polarised, light settings): 24 s (100 k-points) and 49 s (128 k-points) on 16 vCPUs (Intel Xeon).", "r²SCAN relaxation (10 atoms, 256 k-points, 5 steps): 13 s on 16 vCPUs (AMD EPYC).", "r²SCAN single point with band energies (10 atoms, 256 k-points, bands at 126 k-points): 15 s on 16 vCPUs (AMD EPYC).", "Together these used 42 vCPU-minutes."]}}